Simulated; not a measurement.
{"formula": "BaAgIn4", "space_group": "Cmcm", "property": "electric field gradients and quadrupole couplings", "method": {"name": "r²SCAN", "program": "dft", "known_error": "In our tests on 74 crystals, 83 quadrupole couplings of various elements lay typically 10% from the measured ones, and within 25% four times in five, though small ones can be far off."}, "notes": ["The gradients are for atoms at rest. Vzz is the tensor's principal value of largest size. A coupling is the size of eQVzz/h, for the isotope's tabulated quadrupole moment Q (Stone, IAEA, INDC(NDS)-0833, 2021). A site's number counts its element's sites in the structure's order.", "Spin–orbit coupling is left out, which can move the gradients at and beside In. In our tests it moved some heavy elements' by next to nothing, and Bi's in Bi₂Se₃ by over half."], "caution": "Some of these results are doubtful; see the notes after them.", "values": {"sites": {"Ba": {"Vzz_1e21_V_per_m2": 4.26, "asymmetry": 0.43, "isotope": "137Ba", "quadrupole_coupling_size_MHz": 24.3, "highest_NQR_line_MHz": 12.5}, "Ag": {"Vzz_1e21_V_per_m2": -0.25, "asymmetry": 0.87}, "In1": {"Vzz_1e21_V_per_m2": -6.45, "asymmetry": 0.9, "Vzz_axis": "at 22° to its shortest bond (to In)", "isotope": "115In", "quadrupole_coupling_size_MHz": 120, "highest_NQR_line_MHz": 18.7}, "In2": {"Vzz_1e21_V_per_m2": -7.61, "asymmetry": 0.4, "Vzz_axis": "along b (towards a neighbouring Ag)", "isotope": "115In", "quadrupole_coupling_size_MHz": 142, "highest_NQR_line_MHz": 23.4}, "In3": {"Vzz_1e21_V_per_m2": -9.25, "asymmetry": 0.27, "Vzz_axis": "towards a neighbouring In", "isotope": "115In", "quadrupole_coupling_size_MHz": 173, "highest_NQR_line_MHz": 28.6}}}, "structure": {"cell": {"a": 4.796, "b": 17.776, "c": 7.67}, "sites": [["Ba", "4c", 0, 0.3785, 0.25], ["Ag", "4c", 0, 0.7262, 0.25], ["In", "4a", 0, 0, 0], ["In", "4c", 0, 0.5691, 0.25], ["In", "8f", 0, 0.1809, 0.0548]], "relaxed_in": "r²SCAN", "starting_structure": "a calculated one from the Alexandria database"}, "ground_state": {"method": "r²SCAN", "program": "dft", "energy_above_hull_meV_per_atom": 56, "magnetic_order": "none"}, "notes_on_the_results": {"notes": ["By Löwdin's projections, In1's p orbital along the axis of Vzz holds 0.67 electrons, and the two across it 0.58 each on average; In2's p orbital along the axis of Vzz holds 0.70 electrons, and the two across it 0.58 each on average; In3's p orbital along the axis of Vzz holds 0.78 electrons, and the two across it 0.66 each on average. These counts move charge from anions to cations, so they compare only between sites with like neighbours, and to about 0.03 electron. In our tests an imbalance of under 0.2 electron followed the gradient poorly.", "At Ba and Ag, a coarser mesh of k-points may change the gradient by up to a quarter, or by 0.04 × 10²¹ V/m² where it is small.", "Where the asymmetry is near 1, Vzz's sign and axis say little."]}, "run_times": {"this_property": ["r²SCAN single point with electric field gradients, 2 runs (12 atoms): 16 s (360 k-points) and 22 s (648 k-points) on 16 vCPUs (AMD EPYC).", "r²SCAN single point (12 atoms, 320 k-points): 19 s on 16 vCPUs (AMD EPYC).", "Together these used 15 vCPU-minutes."]}}